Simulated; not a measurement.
{"formula": "ZnSn2O5", "space_group": "Cmcm", "property": "point defect", "of": {"defect": "N on O's site", "site": ["O", "4c", 0, 0.7752, 0.25]}, "method": {"name": "r²SCAN supercell at one k-point, searched from several starting structures in PBEsol, corrected for its size, and set against HSE06's band edges", "program": "VASP 6.6.1, with our DFT code for the band edges and the permittivity, and pydefect 0.10.1 for the correction", "known_error": "Twenty-four acceptors' levels were 0.26 eV from measured ones on average, and mostly too deep; formation energies were 0.5 eV off for Schottky and Frenkel pairs, nearly all in halides, and a like calculation of neutral oxygen vacancies was 0.8 eV off."}, "notes": ["The remaining notes are on the crystal's structure and ground state.", "The gap of an oxide of Zn, Cd, In or tetravalent Sn in r²SCAN is often half the real one."], "caution": "Some of these results are doubtful; see the notes after them.", "structure": {"cell": {"a": 3.937, "b": 10.326, "c": 10.28}, "sites": [["Zn", "4c", 0, 0.1823, 0.25], ["Sn", "8f", 0, 0.1368, 0.567], ["O", "4c", 0, 0.7752, 0.25], ["O", "8f", 0, 0.0513, 0.1135], ["O", "8f", 0, 0.3076, 0.06]], "relaxed_in": "r²SCAN", "starting_structure": "a calculated one from the Alexandria database"}, "values": {"host_band_gap_eV": 2.74, "stable_charges": [1, 0, -1], "transition_levels": [{"charges": "+1/0", "above_valence_band_eV": 0.3, "below_conduction_band_eV": 2.44}, {"charges": "0/-1", "above_valence_band_eV": 1.21, "below_conduction_band_eV": 1.53}], "formation_energy_with_fermi_level_at_valence_band_top_eV": {"+1": 2.65, "0": 2.96, "-1": 4.16}, "formation_energy_with_fermi_level_in_mid_gap_eV": 2.79, "growth_for_these_energies": {"favours_the_defect": "most", "chemical_potentials_from_elements_at_0_K_eV": {"N": -1.03, "O": -2.8}, "in_equilibrium_with": ["the phases into which the crystal would decompose, in its place", "N₂ gas at 1000 K and 1 bar", "elemental Sn", "solid SnO₂ from the Materials Project"]}, "unpaired_electrons": {"+1": 0, "0": 1, "-1": 0}, "capture_of_a_carrier": {"charge_before": 0, "captures": "electron", "zero_phonon_line_eV": 1.53, "relaxation_energy_eV": 0.96, "mean_phonon_energy_meV": 51, "huang_rhys_factor": 18.9, "classical_barrier_to_nonradiative_capture_eV": 0.09, "emission_peak_if_radiative_eV": null, "emission_width_at_300_K_eV": null}}, "ground_state": {"method": "r²SCAN", "program": "our DFT code", "energy_above_hull_meV_per_atom": 85, "magnetic_order": "none"}, "notes_on_the_results": {"notes": ["Charges from +1 to −1 were calculated, in a supercell of 80 atoms whose images lie 10.3 Å apart. There, at one mean-value k-point, away from Γ, VASP relaxed eleven defect structures with PBEsol, and then, with r²SCAN, the best at each charge that the defect held. A relaxation stops, often at its first step in the second functional, once it is predicted to gain under 4 meV more in the first or 8 meV in the second, and that gain is counted. One that runs out of steps may have up to 50 meV left. The size correction (after Kumagai and Oba) uses a static permittivity of 9.2 to 15.7 by axis. Of three sites it is on the one that is lowest at a charge of −1, by 0.16 and 0.96 eV in PBEsol. Its other charges were started only there, and on another site its levels may differ.", "Aligned by the mean electrostatic potential, HSE06's valence-band top lies 0.87 eV below r²SCAN's, and its conduction-band bottom 0.25 eV above r²SCAN's, whose gap is 1.62 eV with the supercell's settings. These values leave out spin–orbit coupling, which hardly changes the ground state's gap. Unless it is said below, a deep level stays put while those edges move, so its depth changes by that edge's shift.", "At a charge of −1, it has 2 Zn at 2.01 Å and 2 Sn at 2.08 Å, where O had 2 Sn at 2.09 Å and 2 Zn at 2.19 Å. At a charge of 0, with one unpaired electron and 51% of the atoms' spin on one N, it has 2 Sn at 2.12 Å and 2 Zn at 2.13 Å, where O had 2 Sn at 2.09 Å and 2 Zn at 2.19 Å. At a charge of +1, it has 2 Zn at 2.07 Å and 2 Sn at 2.10 Å, where O had 2 Sn at 2.09 Å and 2 Zn at 2.19 Å.", "These energies put the crystal 85 meV per atom above its competing phases of other formulas, so it is taken as level with them, which narrows the chemical potentials' range or fixes them.", "At a charge of 0 the defect can capture an electron from the conduction-band bottom, which frees 1.53 eV. The atoms then move, by 2.6 amu^½ Å in mass-weighted distance, and give 0.96 eV to phonons, so the emission peaks at 0.57 eV. Of that relaxation, 0.34 eV is the correction for the cell's size, mostly for the ions' polarisation beyond it. The motion and its forces are only those within the cell. By the forces that set off that motion, the phonons' mean energy is 51 meV, and so the Huang–Rhys factor is 19. That makes the band 0.52 eV wide at half its height in the cold, and 0.60 eV at 300 K. The two states' parabolas cross 0.09 eV up, which is the classical barrier to capture without light. Any error in HSE06's gap passes into these energies. Stiff modes rule the phonons' mean energy, so the Huang–Rhys factor is a lower bound. By these energies so much of what the capture frees goes to phonons that it would hardly give light, so its peak and width are only for information. In our tests in GaN, this method's emission peaks were 0.15 to 0.9 eV too low.", "N₂ and O₂ are taken as no richer than at 1000 K and 1 bar, and all else is at 0 K. No growth is in equilibrium with so unstable a crystal. Its own atoms' chemical potentials are on average 0.09 eV higher than those that are used, and one element's may be many times that, which would shift the formation energies, but not the levels.", "The level (+1/0) lies inside r²SCAN's own valence band, and would leave the gap if it moved with that edge to HSE06's. By this method, the last hole at a charge of +1 is bound hardly more deeply, if at all, than one that traps itself in the perfect crystal, which gains 0.37 eV with its self-interaction avoided. So it may belong or pass to the host, and that charge may not be stable. Only the nearest neighbours are listed, so longer bonds may be left out. HSE06 often makes so wide a gap too narrow, by a few tenths of an eV or, in the widest, by over 2 eV, so levels may lie further from one edge or both than is given, and one just inside the true gap may be missed. The edges' error also passes into the formation energies of charged states, and of those with a shallow or localised carrier."]}, "run_times": {"this_property": ["Our DFT code, r²SCAN single point (16 atoms, 48 k-points): 11 s on 4 vCPUs (Intel Xeon Platinum 8259CL).", "Our DFT code, HSE06 single point with band energies (16 atoms, 81 k-points, bands at 3 k-points): 83 s on 16 vCPUs (Intel Xeon).", "Our DFT code, r²SCAN single point with band energies (16 atoms, 96 k-points, bands at 4 k-points): 12 s on 4 vCPUs (Intel Xeon 6975P-C).", "Our DFT code, r²SCAN DFPT Γ-point phonons, permittivity and Born charges with their ground state (16 atoms, 80 k-points, further k-points of its own for the field's response): 6.0 min on 4 vCPUs (Intel Xeon Platinum 8488C).", "pydefect, finite-size charge corrections, 13 runs: 2 to 4 s each on 4 vCPUs (AMD EPYC), summing to 39 s.", "Its runs, timed or not, include those on the perfect crystal, and any on an element, but not those behind its hull of competing phases."]}}